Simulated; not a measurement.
{"formula": "SrO", "space_group": "Fm-3m", "property": "the electronic and static permittivities, Born charges and optical vibrations at Γ", "method": {"name": "the dielectric response, starting from the crystal as relaxed in HSEsol", "program": "our DFT code", "run_in": "HSEsol", "as_run": ["Our DFT code calculated the response to a field and the vibrations at Γ by perturbation theory in HSEsol, for the relaxed crystal."], "by_quantity": ["birefringence: HSEsol, of the electrons alone, at long wavelengths; in size", "refractive index: HSEsol, of the electrons alone, at long wavelengths"], "in_general": "Perturbation theory gives the electronic permittivity and, except in most magnets, the Born charges. Where it can't take the ground state's functional, another stands in. Harmonic vibrations give the ions' part. Against measurements, r²SCAN's electronic permittivity was typically 5% off (HSE06's 2%), at worst 31% high or 66% low, and the top frequency 3%. Across 120 crystals, r²SCAN's static permittivity was typically 4% off below 20, and 21% above. Our DFT code gives the electrons' response and force constants. A repeat uses VASP. Our own scripts take slopes where runs give only forces or Berry phases, impose symmetry and sum rules, find the modes, and apply Gonze and Lee's formulas."}, "notes": ["Our DFT code calculated the response to a field and the vibrations at Γ by perturbation theory in HSEsol, for the relaxed crystal."], "structure": {"cell": {"a": 5.103}, "sites": [["Sr", "4a", 0, 0, 0], ["O", "4b", 0.5, 0.5, 0.5]], "relaxed_in": "HSEsol", "starting_structure": "a measured one from the Crystallography Open Database"}, "values": {"electronic_permittivity": 3.41, "static_permittivity": 16.7, "refractive_index": 1.846, "birefringence": 0, "lowest_optical_vibration_at_Γ_in_cm⁻¹": 219, "highest_vibration_at_Γ_without_the_longitudinal_shift_in_cm⁻¹": 219, "highest_vibration_at_Γ_with_the_longitudinal_shift_in_cm⁻¹": 484}, "notes_on_the_results": {"notes": ["Electronic permittivity ε∞, with the ions held: 3.41. Well below the gap and above the vibrations, the mean gives a refractive index of 1.846.", "Born charges in e, as means over directions: Sr +2.41, O −2.41.", "Static permittivity, with the ions free and the cell held: 16.7. The ions' part comes from the vibration at 219 cm⁻¹, whose kinetic energy is 85% O and 15% Sr.", "Optical vibrations at Γ, without the longitudinal shift, in cm⁻¹: 219* (×3). Those marked * are infrared-active. With the field that a long polar wave brings, the highest frequency in any direction is 484 cm⁻¹."]}, "run_times": {"this_calculation": ["Our DFT code, HSEsol DFPT Γ-point phonons with their ground state (2 atoms, 7×7×7 k-mesh): 48 s on 16 vCPUs (Intel Xeon).", "Our DFT code, HSEsol single point (2 atoms, 4×4×4 k-mesh): 2 s on 16 vCPUs (Intel Xeon).", "Our DFT code, HSEsol DFPT permittivity and Born charges with their ground state (2 atoms, 4×4×4 k-mesh, 6×6×6 k-mesh for the field's response in a reduced basis, 4×4×4 k-mesh for the exact exchange in that response): 14 s on 16 vCPUs (Intel Xeon).", "Together these used 17 vCPU-minutes."]}}